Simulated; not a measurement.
{"formula": "Ti5MoSn2", "space_group": "I4/mmm", "property": "Bader charges", "method": {"name": "r²SCAN, with Bader's analysis of the density", "program": "our DFT code", "known_error": "In our tests on over 100 crystals, our DFT code's and VASP's mean charges of an element differed by 0.01 e in the median, and by about 0.3 e at most, in perchlorates, where our DFT code's match a calculation with all the electrons."}, "notes": ["Sites are numbered by element in the order of the structure's list, and are given only where an element's atoms differ by 0.05 e or more.", "A Bader charge is not an oxidation state: in a salt it's usually smaller, and in an alloy it also counts how the atoms share the space.", "Our own script averages the atoms' charges, and gives any maximum of the density on a bond between two like atoms of a non-metal or metalloid to those atoms.", "Electrons between the atoms, as in an electride, count as an atom's unless the density has a maximum there.", "The values leave out spin–orbit coupling.", "The remaining notes are on the crystal's structure and ground state.", "r²SCAN can give a metal moments that are too large, or that the real one lacks, and can choose the wrong order."], "values": {"mean_charges_e": {"Ti": 0.78, "Mo": -1.54, "Sn": -1.19}, "charges_of_unlike_sites_e": {"Ti1": 0.61, "Ti2": 0.83}, "mean_basin_volumes_Å3": {"Ti": 13.0, "Mo": 24.5, "Sn": 25.7}}, "structure": {"cell": {"a": 4.81, "c": 12.168}, "sites": [["Ti", "2a", 0, 0, 0], ["Ti", "8g", 0, 0.5, 0.1154], ["Mo", "2b", 0, 0, 0.5], ["Sn", "4e", 0, 0, 0.2504]], "relaxed_in": "r²SCAN", "starting_structure": "a calculated one from the Alexandria database"}, "ground_state": {"method": "r²SCAN", "program": "our DFT code", "energy_above_hull_meV_per_atom": 68, "magnetic_order": "antiferromagnetic"}, "run_times": {"this_property": ["Our DFT code, r²SCAN single point with Bader charges (16 atoms, 300 k-points, spin-polarised): 3.1 min on 16 vCPUs (Intel Xeon)."]}}